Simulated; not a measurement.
{"formula": "AsPO5", "space_group": "P2_12_12_1", "property": "vacancy", "of": {"defect": "As vacancy", "charge": 0}, "method": {"name": "r²SCAN supercell, relaxed in a fixed cell", "program": "dft", "known_error": "In 25 pure metals the vacancy's energy was 0.3 eV from the measured one on average and up to 1.1 eV off, and five vacancies other than O's in compounds with a gap were 0.2 to 1.1 eV too low; no alloy or metallic compound was checked, and of magnetic compounds only two oxides, whose O vacancies were 0.3 and 0.9 eV too high."}, "notes": ["It is in a supercell of 112 atoms that repeats every 11.8 Å.", "In the compound the chemical potential of As is at most its element's, and wherever it is lower, the vacancy costs less by as much.", "Only the neutral defect was calculated, though in a crystal with a gap a charged one may cost less.", "The remaining notes are on the crystal's structure and ground state.", "The gap in r²SCAN is typically 20 to 30% too narrow, by our tests."], "caution": "Some of these results are doubtful; see the notes after them.", "structure": {"cell": {"a": 4.549, "b": 8.181, "c": 8.471}, "sites": [["As", "4a", 0.1229, 0.1501, 0.4017], ["P", "4a", 0.1121, 0.534, 0.7828], ["O", "4a", 0.0436, 0.5037, 0.9597], ["O", "4a", 0.0886, 0.82, 0.0394], ["O", "4a", 0.1571, 0.5964, 0.2465], ["O", "4a", 0.1636, 0.0206, 0.8216], ["O", "4a", 0.2136, 0.7117, 0.7521]], "relaxed_in": "r²SCAN", "starting_structure": "a measured one from the Crystallography Open Database"}, "values": {"formation_energy_with_its_atom_put_in_its_element_eV": 10.44, "the_same_with_no_atom_moved_eV": 13.01, "element_as": "black As (space group Cmce, not its usual form)", "change_of_net_moment_muB": 1.0}, "ground_state": {"method": "r²SCAN", "program": "dft", "energy_above_hull_meV_per_atom": 0, "magnetic_order": "none"}, "notes_on_the_results": {"notes": ["Relaxing moves the nearest atoms: 6 O by between 0.75 Å inwards and 0.16 Å outwards. That counts only the distance from the site, and the whole move is up to 1.26 Å. The distances that shorten by 0.4 Å or more, to under 3.6 Å, are 1 O–O from 2.63 to 1.35 Å, 1 O–O from 2.47 to 1.51 Å, 1 O–P from 2.90 to 2.44 Å, 1 As–O from 3.45 to 2.67 Å, 1 O–O from 3.59 to 2.71 Å and 1 O–O from 4.55 to 3.42 Å.", "The crystal's gap in r²SCAN is 3.26 eV, and the vacancy leaves 6.0 electrons in it, about 0.6 eV above the valence band (from 0.3 to 0.8 eV in this cell), and 1.0 empty states in it, about 1.1 eV above the valence band. Further filled levels lie up to about 0.2 eV above the valence band.", "Many real oxides, nitrides and halides trap a hole on one or two anions beside a cation's vacancy, and a functional without exact exchange tends to spread it. So such a vacancy's empty levels may lie much deeper in the gap, and nothing here shows that it is a shallow acceptor.", "A learned potential (PET-OMat) gave DFT its first guess. It also pushed the atoms around this vacancy to look for other minima, and the lowest that it reached in that way led DFT to a higher form. Ten further starting structures for DFT had a new bond or two between the vacancy's anions, or one anion moved into the empty site. One of the first kind gave the lowest form. Also relaxed: the same site from a pushed guess, 0.10 eV higher (its largest move is O's 1.37 Å, its shortest new contact is O–O at 1.31 Å and its highest filled level lies about 0.9 eV above the valence band); the same site from the undistorted crystal, 0.17 eV higher (its largest move is O's 0.72 Å, its shortest new contact is O–O at 1.44 Å and its highest filled level lies about 0.7 eV above the valence band); the same site from a starting structure with bonded anions, 0.38 eV higher (its largest move is O's 1.01 Å, its shortest new contact is O–O at 1.32 Å and its highest filled level lies about 0.9 eV above the valence band); the same site from a starting structure with bonded anions, 0.43 eV higher; the same site from a starting structure with an anion in the empty site, 1.30 eV higher; the same site from a starting structure with bonded anions, 1.37 eV higher; the same site from a starting structure with an anion in the empty site, 1.48 eV higher; the same site from a starting structure with an anion in the empty site, 2.11 eV higher; the same site from a starting structure with bonded anions, 2.40 eV higher.", "The remaining notes are on the crystal's structure and ground state.", "An estimate puts this formula's other structure higher. It rests on a stored DFT result in the DFT code's r²SCAN+rVV10, shifted by a fit to the scale of the DFT code's r²SCAN. Only the shift depends on a structure that a learned potential relaxed."]}, "run_times": {"this_property": ["The learned potential PET-OMat, relaxations of a supercell with a vacancy (111 atoms, 1 defect position): 4.0 min on 16 vCPUs (AMD EPYC).", "r²SCAN relaxation in a fixed cell, 25 runs (9 k-points): from 54 s (112 atoms, 6 steps) to 4.7 min (111 atoms, spin-polarised, 12 steps) on 16 vCPUs, summing to 64 min.", "r²SCAN single point, 28 runs (111 atoms, spin-polarised): from 48 s (9 k-points) to 2.5 min (16 k-points) on 16 vCPUs (AMD EPYC), summing to 35 min.", "r²SCAN single point, 2 runs (28 atoms): 15 s (36 k-points) and 28 s (64 k-points) on 4 vCPUs (AMD EPYC).", "Together these used 28 vCPU-hours.", "Its runs, timed or not, include those on the perfect crystal, but not any shared ones behind its element's energy."]}}